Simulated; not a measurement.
{"formula": "BaSr2IrO6", "space_group": "P2_1/c", "property": "altermagnetism and spin splitting", "method": {"name": "r²SCAN", "program": "dft", "known_error": "Its classing of a given order agreed with a second analysis for all 137 antiferromagnets in our tests, so it is as sure as the calculated order and structure."}, "notes": ["In the calculated order, spins are opposed in all of the Ir–Ir pairs at 5.84 Å and in none at 6.02 Å. The real crystal's pattern can be another.", "The values leave out spin–orbit coupling.", "The remaining notes are on the crystal's structure and ground state.", "With spin–orbit coupling a gap in r²SCAN is usually too narrow, so it needn't be nearer the real one than the gap without.", "The magnetic orders were compared without spin–orbit coupling, which is strong on Ir, and can change which is lowest.", "r²SCAN can choose the wrong magnetic order, or give one to a crystal that really has none."], "caution": "The crystal's structure or ground state is in some doubt; see the notes after the results.", "values": {"is_altermagnet": false, "largest_spin_moment_within_a_sphere_μB": 1.19, "best_other_order_less_best_altermagnet_meV_per_magnetic_atom": -6.5}, "structure": {"cell": {"a": 5.839, "b": 6.31, "c": 10.243, "beta": 123.99}, "sites": [["Ba", "2a", 0, 0, 0], ["Sr", "4e", 0.2205, 0.0475, 0.7345], ["Ir", "2d", 0.5, 0, 0.5], ["O", "4e", 0.1901, 0.1605, 0.4661], ["O", "4e", 0.2609, 0.7487, 0.9114], ["O", "4e", 0.4075, 0.0814, 0.2931]], "relaxed_in": "r²SCAN", "starting_structure": "a calculated one from the Alexandria database"}, "ground_state": {"method": "r²SCAN", "program": "dft", "energy_above_hull_meV_per_atom": 89, "magnetic_order": "antiferromagnetic"}, "notes_on_the_results": {"notes": ["It isn't an altermagnet, since a translation takes one spin's atoms to the other's, which makes the two spins' bands the same at every k-point. Of the orders that were searched, the best altermagnet lies 6.5 meV per Ir higher. That compares the best order of each sort on the structure and k-points of the search's rougher runs, and so leaves out what each gains by relaxing.", "The remaining notes are on the crystal's structure and ground state.", "The ground state's band edges weren't searched for again with spin–orbit coupling, so its gap with that may be too wide.", "Without a U, the gap in r²SCAN of a compound with moments on an open d shell can be several times too narrow."]}}